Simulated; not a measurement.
{"formula": "Cr7(PO4)6", "space_group": "P-1", "property": "refractive index and optical absorption", "method": {"name": "r²SCAN+U by independent particles, moved to HSE06's gap, without excitons, local fields, phonons or spin–orbit coupling", "program": "dft", "known_error": "We have no test on magnets, and in our tests on 54 other crystals with direct gaps over 1.2 eV, it missed the refractive index measured below the gap by 3% on average."}, "notes": ["The onsets share the error of HSE06's gap. In our tests on 44 magnetic insulators of 3d metals, HSE06 missed the measured gap, mostly an edge of absorption, by 0.7 eV on average, and was usually too wide.", "The remaining notes are on the crystal's structure and ground state.", "In our tests on oxides, the gap in r²SCAN with a U missed measured ones by 0.5 eV on average, and was about as often too wide as too narrow.", "r²SCAN+U can choose the wrong magnetic order, or give one to a crystal that really has none."], "caution": "Some of these results are doubtful; see the notes after them.", "values": {"refractive_index_at_long_wavelengths": 1.83, "electronic_permittivity": 3.35, "refractive_index_at_589_nm": 1.88, "refractive_index_at_589_nm_by_polarisation": {"at 41° from a": 1.85, "at 47° from c": 1.88, "at 33° from b": 1.9}, "birefringence_at_long_wavelengths": 0.043, "birefringence_at_589_nm": 0.047, "abbe_number": null, "onset_of_direct_absorption_at_1_per_μm_eV": 2.67, "onset_above_band_gap_eV": 0.51, "onset_of_direct_absorption_at_10_per_μm_eV": 5.54, "direct_absorption_at_589_nm_per_μm": 0, "efficiency_of_an_ideal_solar_cell_0.5_μm_thick_by_direct_absorption_percent": 6.6}, "structure": {"cell": {"a": 6.26, "b": 8.012, "c": 9.352, "alpha": 107.48, "beta": 107.96, "gamma": 100.75}, "sites": [["Cr", "1a", 0, 0, 0], ["Cr", "2i", 0.0472, 0.7094, 0.5259], ["Cr", "2i", 0.3024, 0.8322, 0.3209], ["Cr", "2i", 0.3781, 0.462, 0.1071], ["P", "2i", 0.0985, 0.5995, 0.8355], ["P", "2i", 0.2214, 0.1467, 0.7585], ["P", "2i", 0.3947, 0.243, 0.3627], ["O", "2i", 0.0052, 0.1788, 0.6427], ["O", "2i", 0.0785, 0.5487, 0.6561], ["O", "2i", 0.1151, 0.5275, 0.1596], ["O", "2i", 0.1272, 0.7975, 0.9168], ["O", "2i", 0.2039, 0.9466, 0.7014], ["O", "2i", 0.2198, 0.2126, 0.9312], ["O", "2i", 0.2515, 0.3008, 0.462], ["O", "2i", 0.2752, 0.0399, 0.241], ["O", "2i", 0.3193, 0.5474, 0.9215], ["O", "2i", 0.3609, 0.7341, 0.5084], ["O", "2i", 0.4371, 0.3613, 0.2692], ["O", "2i", 0.451, 0.2596, 0.7563]], "relaxed_in": "r²SCAN+U (U = 1 eV on Cr)", "starting_structure": "a calculated one from the Materials Project"}, "ground_state": {"method": "r²SCAN+U", "program": "dft", "energy_above_hull_meV_per_atom": 9, "magnetic_order": "antiferromagnetic"}, "notes_on_the_results": {"notes": ["Every transition is moved up by 1.48 eV, which makes the least direct gap 2.17 eV, as in HSE06. That is also its band gap, to within 0.02 eV.", "The transition across r²SCAN+U's least direct gap is forbidden or nearly so: its Kane energy 2|p|²/m is under 0.01 eV. No transition at that point up to 3.0 eV higher has a mean Kane energy of 1 eV.", "Direct absorption that is under 1 per μm, but can still matter in a thick piece, begins at the least direct gap of 2.17 eV.", "Some polarisation reaches 1 per μm at 2.59 eV, but from 2.84 to 3.05 eV none does, and only at 3.34 eV do they all. The first polarisation lies at 29° from c and the last at 36° from c, 11° apart. In between, the strongest absorption falls back to 0.32 per μm, at 3.03 eV.", "Up to 9 eV, the mean ε₂, smoothed, has a peak of 0.36 at 3.5 eV.", "The mean index rises by 0.0488 from 656 to 486 nm, for an Abbe number of 18.0, which doesn't count, since the crystal absorbs at or near those wavelengths.", "Sunlight (AM1.5G) offers 11.4 mA/cm² above the band gap of 2.15 eV, of which a film 500 nm thick on a mirror, with no reflection at its front, absorbs 3.9. With only the radiative loss of a perfect absorber with that gap, a film's efficiency would be 6.6%. That is as uncertain as the absorption near the edge.", "The shift exceeds the gap that it corrects, so the strength of the absorption near the edge is uncertain. Where that absorption is strong, the index is uncertain too, even at long wavelengths. In a magnet one shift for all transitions is crude, and those within an ion's own shell, which colour many such crystals, are missing.", "A weaker band lies below the main absorption, and the onset at 1 per μm may be either's."]}, "run_times": {"this_property": ["HSE06 single point with band energies (74 atoms, 6 k-points, bands at 2 k-points, spin-polarised): 1.7 min on 32 vCPUs (AMD EPYC).", "r²SCAN+U single point with independent-particle optics (74 atoms, 48 k-points, 259 empty bands, spin-polarised): 2.9 h on 32 vCPUs (AMD EPYC).", "r²SCAN+U single point with independent-particle optics (74 atoms, 48 k-points, 1 k-point for the optics, 160 empty bands, spin-polarised): 7.3 min on 16 vCPUs (AMD EPYC).", "Together these used 95 vCPU-hours."]}}